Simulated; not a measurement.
{"series": "Capture at the (+1/0) level of v_N in wurtzite GaN, alone and with a neighbouring defect", "what_changes": "the neighbour", "about": "These values are gathered from the members' own records, and the series may have further members that aren't given here. A pair of members is compared in the methods that have both. The methods disagree on it if two put it in opposite orders, each by more than any stated margin, and it's otherwise too close to tell if one is within that margin. Signs are counted likewise. A percentage is null where the mean size is within the margin. Agreement between methods doesn't show that they're right.", "quantities": [{"quantity": "the level above the valence band, in eV", "methods_and_checks": ["DFT, in supercells of 120 to 224 sites, with the screened hybrid HSE06, r²SCAN with 1/ε∞ of exact exchange (DD-r²SCAN), the middle-range hybrid HISS and plain r²SCAN. Each has its own band edges and its own curves, along the line between the two charges' minima. A small v is a vacancy. HSE06's levels passed their lab check, missing 55 measured ones, mostly in Si, Ge and GaN, by 0.13 eV on average (10% of the gap), while HISS's and r²SCAN's failed it. HSE06's differences within a host missed by 0.14 eV, nearly their own mean size, its only three in oxides were about 0.4 eV too shallow, and no gate oxide or silicon nitride was checked."], "members": [{"member": "v_N", "note": "It's outside the gap in r²SCAN.", "HSE06": 3.1, "DD-r²SCAN": 3.3, "HISS": 3.62, "r²SCAN": 2.43}, {"member": "v_Ga–v_N", "note": "Its own record has further notes.", "HSE06": 1.23, "DD-r²SCAN": 1.53, "HISS": 1.67}, {"member": "v_N–H_i", "note": "+1 is never the stable charge.", "HSE06": 2.06, "HISS": 2.53, "r²SCAN": 1.5}, {"member": "Li_Ga–v_N", "note": "0 is never the stable charge.", "DD-r²SCAN": 1.59, "HISS": 1.85}, {"member": "Be_Ga–v_N", "note": "+1 is never the stable charge.", "HSE06": 0.9, "DD-r²SCAN": 1.18, "HISS": 1.37, "r²SCAN": 0.36}, {"member": "O_N–v_N", "HSE06": 2.54, "DD-r²SCAN": 2.83, "HISS": 3.03}, {"member": "Mg_Ga–v_N", "note": "+1 is never the stable charge.", "DD-r²SCAN": 1.06, "HISS": 1.25, "r²SCAN": 0.25}, {"member": "Si_Ga–v_N", "note": "Its own record has further notes.", "HSE06": 2.81, "DD-r²SCAN": 3.15, "HISS": 3.36, "r²SCAN": 2.25}, {"member": "P_N–v_N", "note": "Its own record has further notes.", "HSE06": 2.69, "DD-r²SCAN": 2.88, "HISS": 3.18, "r²SCAN": 2.05}, {"member": "S_N–v_N", "HSE06": 2.51, "DD-r²SCAN": 2.79, "HISS": 2.96, "r²SCAN": 1.95}, {"member": "Ca_Ga–v_N", "DD-r²SCAN": 1.21, "HISS": 1.37, "r²SCAN": 0.41}, {"member": "Sc_Ga–v_N", "HSE06": 2.68, "DD-r²SCAN": 2.86, "HISS": 3.12, "r²SCAN": 2.05}, {"member": "Mn_Ga–v_N", "note": "Its own record has further notes.", "HSE06": 0.84, "r²SCAN": 0.61}, {"member": "Fe_Ga–v_N", "DD-r²SCAN": 1.86, "HISS": 1.64, "r²SCAN": 1.18}, {"member": "Zn_Ga–v_N", "note": "+1 is never the stable charge.", "HSE06": 0.86, "DD-r²SCAN": 1.13, "HISS": 1.33, "r²SCAN": 0.32}, {"member": "Ge_Ga–v_N", "DD-r²SCAN": 2.77, "HISS": 2.96}, {"member": "As_N–v_N", "note": "Its own record has further notes.", "HSE06": 2.63, "DD-r²SCAN": 2.82, "HISS": 3.11, "r²SCAN": 1.99}, {"member": "Cd_Ga–v_N", "note": "+1 is never the stable charge.", "HSE06": 0.6, "HISS": 1.03, "r²SCAN": 0.06}, {"member": "In_Ga–v_N", "note": "It's outside the gap in r²SCAN.", "HSE06": 3.05, "DD-r²SCAN": 3.24, "HISS": 3.55, "r²SCAN": 2.39}, {"member": "Sn_Ga–v_N", "note": "Its own record has further notes.", "HSE06": 2.57, "DD-r²SCAN": 2.87, "HISS": 3.11, "r²SCAN": 2.01}]}, {"quantity": "the mean of the two charges' relaxation energies, in eV", "methods_and_checks": ["DFT, in supercells of 120 to 224 sites, with the screened hybrid HSE06, r²SCAN with 1/ε∞ of exact exchange (DD-r²SCAN), the middle-range hybrid HISS and plain r²SCAN. Each has its own band edges and its own curves, along the line between the two charges' minima. A small v is a vacancy. These missed their lab check: 20 in HSE06, mostly in GaN, were too large by 0.17 eV on average (53% of their mean), as an offset and not a factor, though changes within a host were good to 28%."], "members": [{"member": "v_N", "note": "HSE06's, DD-r²SCAN's, HISS's and r²SCAN's rest on an extended curve."}, {"member": "v_Ga–v_N", "note": "Its own record has further notes.", "HSE06": 0.6, "r²SCAN": 0.42}, {"member": "v_N–H_i", "note": "+1 is never the stable charge.", "HSE06": 1.07, "DD-r²SCAN": 1.1, "HISS": 1.19, "r²SCAN": 0.98}, {"member": "Li_Ga–v_N", "note": "0 is never the stable charge.", "HSE06": 1.0, "DD-r²SCAN": 1.01, "HISS": 1.07, "r²SCAN": 0.89}, {"member": "Be_Ga–v_N", "note": "+1 is never the stable charge. r²SCAN's rests on an extended curve.", "DD-r²SCAN": 0.96, "r²SCAN": 0.83}, {"member": "O_N–v_N", "DD-r²SCAN": 0.78}, {"member": "Mg_Ga–v_N", "note": "+1 is never the stable charge. r²SCAN's rests on an extended curve.", "HSE06": 0.9, "HISS": 1.02}, {"member": "Si_Ga–v_N", "note": "Its own record has further notes.", "HSE06": 0.86, "DD-r²SCAN": 0.91, "HISS": 0.98, "r²SCAN": 0.83}, {"member": "P_N–v_N", "note": "Its own record has further notes.", "DD-r²SCAN": 0.78}, {"member": "S_N–v_N", "HSE06": 0.7, "r²SCAN": 0.65}, {"member": "Ca_Ga–v_N", "note": "r²SCAN's rests on an extended curve.", "HSE06": 0.91, "DD-r²SCAN": 0.94, "HISS": 1.02}, {"member": "Sc_Ga–v_N", "DD-r²SCAN": 0.66, "r²SCAN": 0.6}, {"member": "Mn_Ga–v_N", "note": "Its own record has further notes.", "HSE06": 0.7, "HISS": 0.67}, {"member": "Fe_Ga–v_N", "HSE06": 0.52}, {"member": "Zn_Ga–v_N", "note": "+1 is never the stable charge. r²SCAN's rests on an extended curve.", "HSE06": 0.9, "HISS": 1.01}, {"member": "Ge_Ga–v_N", "HSE06": 0.59, "DD-r²SCAN": 0.61, "HISS": 0.65}, {"member": "As_N–v_N", "note": "Its own record has further notes.", "DD-r²SCAN": 0.78, "HISS": 0.84}, {"member": "Cd_Ga–v_N", "note": "+1 is never the stable charge. r²SCAN's rests on an extended curve.", "HISS": 0.9, "r²SCAN": 0.62}, {"member": "In_Ga–v_N", "note": "HSE06's and r²SCAN's rest on an extended curve.", "HSE06": 0.67, "r²SCAN": 0.61}, {"member": "Sn_Ga–v_N", "note": "Its own record has further notes.", "HISS": 0.89, "r²SCAN": 0.66}]}, {"quantity": "the classical barrier to capturing an electron, in eV, where the level is in the gap and the curves give one under 2.5", "methods_and_checks": ["DFT, in supercells of 120 to 224 sites, with the screened hybrid HSE06, r²SCAN with 1/ε∞ of exact exchange (DD-r²SCAN), the middle-range hybrid HISS and plain r²SCAN. Each has its own band edges and its own curves, along the line between the two charges' minima. A small v is a vacancy. These missed their lab check: half of 16 in HSE06 were 0.12 to 2.3 eV where the measured activation energy is under 0.09, so a high one doesn't show that the real capture is slow."], "members": [{"member": "v_N", "note": "HSE06's, DD-r²SCAN's and HISS's rest on an extended curve.", "DD-r²SCAN": 0.04, "HISS": 0.05}, {"member": "v_Ga–v_N", "note": "Its own record has further notes."}, {"member": "v_N–H_i", "note": "+1 is never the stable charge. HSE06's and DD-r²SCAN's rest on an extended curve.", "HSE06": 0.0, "DD-r²SCAN": 0.02, "HISS": 0.03, "r²SCAN": 0.01}, {"member": "Li_Ga–v_N", "note": "0 is never the stable charge. DD-r²SCAN's and HISS's rest on an extended curve."}, {"member": "Be_Ga–v_N", "note": "+1 is never the stable charge."}, {"member": "O_N–v_N", "HSE06": 0.0, "DD-r²SCAN": 0.0, "HISS": 0.01, "r²SCAN": 0.03}, {"member": "Mg_Ga–v_N", "note": "+1 is never the stable charge."}, {"member": "Si_Ga–v_N", "note": "Its own record has further notes.", "HSE06": 0.08, "DD-r²SCAN": 0.05, "HISS": 0.02}, {"member": "P_N–v_N", "note": "Its own record has further notes. DD-r²SCAN's and HISS's rest on an extended curve.", "HSE06": 0.02, "DD-r²SCAN": 0.0, "HISS": 0.0, "r²SCAN": 0.05}, {"member": "S_N–v_N", "HSE06": 0.0, "DD-r²SCAN": 0.01, "HISS": 0.03, "r²SCAN": 0.02}, {"member": "Ca_Ga–v_N"}, {"member": "Sc_Ga–v_N", "note": "DD-r²SCAN's and HISS's rest on an extended curve.", "HSE06": 0.0, "DD-r²SCAN": 0.01, "HISS": 0.03, "r²SCAN": 0.04}, {"member": "Mn_Ga–v_N", "note": "Its own record has further notes."}, {"member": "Fe_Ga–v_N", "note": "HSE06's, DD-r²SCAN's, HISS's and r²SCAN's rest on an extended curve."}, {"member": "Zn_Ga–v_N", "note": "+1 is never the stable charge."}, {"member": "Ge_Ga–v_N", "HSE06": 0.01, "DD-r²SCAN": 0.04, "HISS": 0.08, "r²SCAN": 0.01}, {"member": "As_N–v_N", "note": "Its own record has further notes. DD-r²SCAN's and HISS's rest on an extended curve.", "HSE06": 0.01, "DD-r²SCAN": 0.0, "HISS": 0.0, "r²SCAN": 0.04}, {"member": "Cd_Ga–v_N", "note": "+1 is never the stable charge."}, {"member": "In_Ga–v_N", "note": "DD-r²SCAN's and HISS's rest on an extended curve.", "DD-r²SCAN": 0.02, "HISS": 0.02}, {"member": "Sn_Ga–v_N", "note": "Its own record has further notes. DD-r²SCAN's rests on an extended curve.", "HSE06": 0.0, "DD-r²SCAN": 0.0, "HISS": 0.01, "r²SCAN": 0.04}]}, {"quantity": "the classical barrier to capturing a hole, in eV, where the level is in the gap and the curves give one under 2.5", "methods_and_checks": ["DFT, in supercells of 120 to 224 sites, with the screened hybrid HSE06, r²SCAN with 1/ε∞ of exact exchange (DD-r²SCAN), the middle-range hybrid HISS and plain r²SCAN. Each has its own band edges and its own curves, along the line between the two charges' minima. A small v is a vacancy. These missed their lab check: half of 16 in HSE06 were 0.12 to 2.3 eV where the measured activation energy is under 0.09, so a high one doesn't show that the real capture is slow."], "members": [{"member": "v_N"}, {"member": "v_Ga–v_N", "note": "Its own record has further notes. HSE06's, DD-r²SCAN's, HISS's and r²SCAN's rest on an extended curve."}, {"member": "v_N–H_i", "note": "+1 is never the stable charge.", "DD-r²SCAN": 0.6, "HISS": 0.61, "r²SCAN": 0.11}, {"member": "Li_Ga–v_N", "note": "0 is never the stable charge.", "HSE06": 0.07, "r²SCAN": 0.0}, {"member": "Be_Ga–v_N", "note": "+1 is never the stable charge. DD-r²SCAN's and HISS's rest on an extended curve.", "HSE06": 0.0, "DD-r²SCAN": 0.02, "HISS": 0.04, "r²SCAN": 0.06}, {"member": "O_N–v_N"}, {"member": "Mg_Ga–v_N", "note": "+1 is never the stable charge. DD-r²SCAN's and HISS's rest on an extended curve.", "HSE06": 0.0, "DD-r²SCAN": 0.01, "HISS": 0.02, "r²SCAN": 0.09}, {"member": "Si_Ga–v_N", "note": "Its own record has further notes."}, {"member": "P_N–v_N", "note": "Its own record has further notes."}, {"member": "S_N–v_N"}, {"member": "Ca_Ga–v_N", "note": "HSE06's, DD-r²SCAN's, HISS's and r²SCAN's rest on an extended curve.", "HSE06": 0.0, "DD-r²SCAN": 0.04, "HISS": 0.04, "r²SCAN": 0.04}, {"member": "Sc_Ga–v_N"}, {"member": "Mn_Ga–v_N", "note": "Its own record has further notes. HSE06's, DD-r²SCAN's, HISS's and r²SCAN's rest on an extended curve.", "HSE06": 0.03, "HISS": 0.04, "r²SCAN": 0.0}, {"member": "Fe_Ga–v_N"}, {"member": "Zn_Ga–v_N", "note": "+1 is never the stable charge. DD-r²SCAN's rests on an extended curve.", "HSE06": 0.0, "DD-r²SCAN": 0.02, "HISS": 0.04, "r²SCAN": 0.07}, {"member": "Ge_Ga–v_N"}, {"member": "As_N–v_N", "note": "Its own record has further notes."}, {"member": "Cd_Ga–v_N", "note": "+1 is never the stable charge. DD-r²SCAN's and HISS's rest on an extended curve.", "HSE06": 0.0, "DD-r²SCAN": 0.01, "HISS": 0.01}, {"member": "In_Ga–v_N"}, {"member": "Sn_Ga–v_N", "note": "Its own record has further notes."}]}]}